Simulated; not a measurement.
{"material": "amorphous Hf₀.₇Zn₀.₃O₁.₇ on 4H-SiC", "family": "amorphous insulators on GaN and silicon carbide", "design": {"channel": "4H-SiC", "host": "Hf", "guest": "Zn", "share": 0.3, "nitrogen": 0}, "what": "one periodic stack of partly crystallised Hf₀.₇Zn₀.₃O₁.₇ and 4H-SiC(0001), with two interfaces", "formula": "Hf26Zn11C120H24O75Si120", "method": "Quenched from the melt with the learned potential PET-MAD, and partly relaxed in r²SCAN with the channel's inner planes held. The barriers use this stack's line-up, HSE06 edges for the channel, and dielectric-dependent PBE0 edges for the vibrating glass. The channel is two mirrored halves, whose backs are capped with hydrogen and face each other across a gap.", "check_against_measurements": {"summary": "Barriers for holes were compared with 18 photoemission values from three groups, mostly of simple oxides on GaN. A change of insulator within one group's values was 0.63 eV off, against 1.03 eV for predicting no change, but among the metal oxides alone it was hardly better than predicting no change. Barriers for electrons failed the same check (1.6 eV off, no better than no change), and oxynitrides, the interface's own dipole and the other properties are unchecked.", "properties": {"barrier for holes": {"bar": "missed, with an error in a change of 0.63 eV, where 0.5 was allowed and predicting no change gives 1.03", "least_change_taken_as_resolved": "0.65 eV"}}, "failed": {"barrier for electrons": "an error in a change of 1.63 eV, against a bar of 0.50 and 1.60 for predicting no change"}}, "known_limit": "Against 12 measured cases on GaN and SiC, ten of this method's conduction edges were within about 0.8 eV, as often high as low. MgO's was about 3 eV too low, and that of an oxide of Al and Ti 1.5 eV too high. So a change in the barrier for electrons between insulators was no better than predicting none.", "caveats": ["By our own rule, a cell is partly crystallised if its cations' strongest Bragg peak is over half a perfect crystal's. Glassy ones have 0.15 to 0.4 of it, and some lie between.", "The hybrid's gaps of these glasses can miss those of real films by about 2 eV either way. Silica's is 9.9 eV against a measured 8.9 (Afanas'ev and Stesmans, 2000), and MgO's barriers on GaN are 2.3 eV for holes and 0.1 for electrons, against a measured 1.2 and 2.8 (Supardan and colleagues, 2019)."], "against_photoemission": "This very pair wasn't compared. In the check's HfO₂ on 4H-SiC, the insulator's conduction edge over the channel's valence edge is 0.23 eV above one group's measured value, and the barrier for holes is 0.57 eV above one group's measured value. This design may miss by another amount.", "quench_ps": 13.8, "partly_crystallised": true, "strongest_bragg_peak_of_the_cations": 0.515, "barriers_ev": {"electrons": 0.469, "holes": 1.972}, "r2scan_gap_at_one_k_point_ev": 2.551, "largest_force_left_ev_angstrom": 0.118, "structure_from_learned_potential": {"lattice_angstrom": [[9.228, 5.328, 0.0], [-9.228, 5.328, 0.0], [0.0, 0.0, 43.762]], "sites_fractional": [["Si", 0.0014, 0.5026, 0.6268], ["Si", 0.168, 0.8356, 0.6277], ["Si", 0.001, 0.0021, 0.6253], ["Si", 0.1682, 0.3336, 0.6256], ["Si", 0.3323, 0.6661, 0.6259], ["Si", 0.3357, 0.1701, 0.6261], ["Si", 0.5021, 0.5041, 0.6247], ["Si", 0.6656, 0.8324, 0.6273], ["Si", 0.5011, 0.001, 0.6259], ["Si", 0.6691, 0.3324, 0.6269], ["Si", 0.8341, 0.667, 0.6248], ["Si", 0.8325, 0.1659, 0.6268], ["C", 0.1665, 0.6679, 0.6123], ["C", 0.3345, 0.002, 0.6124], ["C", 0.1686, 0.168, 0.6113], ["C", 0.3329, 0.5005, 0.6111], ["C", 0.5, 0.8333, 0.6124], ["C", 0.5037, 0.3355, 0.6122], ["C", 0.6688, 0.6698, 0.6113], ["C", 0.8315, 0.9997, 0.6122], ["C", 0.6678, 0.1669, 0.6119], ["C", 0.834, 0.4992, 0.612], ["C", 0.0014, 0.8345, 0.612], ["C", 0.9998, 0.3339, 0.6128], ["Si", 0.1664, 0.6669, 0.569], ["Si", 0.3333, 0.0002, 0.569], ["Si", 0.1671, 0.1669, 0.5685], ["Si", 0.3329, 0.5, 0.5684], ["Si", 0.5001, 0.8333, 0.5689], ["Si", 0.5008, 0.3335, 0.5688], ["Si", 0.6671, 0.6677, 0.5684], ["Si", 0.8325, 0.9997, 0.5689], ["Si", 0.6669, 0.1668, 0.5687], ["Si", 0.8333, 0.4995, 0.5687], ["Si", 0.0005, 0.8336, 0.5688], ["Si", 0.9998, 0.3334, 0.5691], ["C", 0.1667, 0.5, 0.5544], ["C", 0.3333, 0.8333, 0.5544], ["C", 0.1667, 1.0, 0.5544], ["C", 0.3333, 0.3333, 0.5544], ["C", 0.5, 0.6667, 0.5544], ["C", 0.5, 0.1667, 0.5544], ["C", 0.6667, 0.5, 0.5544], ["C", 0.8333, 0.8333, 0.5544], ["C", 0.6667, 1.0, 0.5544], ["C", 0.8333, 0.3333, 0.5544], ["C", 0.0, 0.6667, 0.5544], ["C", 0.0, 0.1667, 0.5544], ["Si", 0.1667, 0.5, 0.5111], ["Si", 0.3333, 0.8333, 0.5111], ["Si", 0.1667, 1.0, 0.5111], ["Si", 0.3333, 0.3333, 0.5111], ["Si", 0.5, 0.6667, 0.5111], ["Si", 0.5, 0.1667, 0.5111], ["Si", 0.6667, 0.5, 0.5111], ["Si", 0.8333, 0.8333, 0.5111], ["Si", 0.6667, 1.0, 0.5111], ["Si", 0.8333, 0.3333, 0.5111], ["Si", 0.0, 0.6667, 0.5111], ["Si", 0.0, 0.1667, 0.5111], ["C", 0.1667, 0.6667, 0.4967], ["C", 0.3333, 0.0, 0.4967], ["C", 0.1667, 0.1667, 0.4967], ["C", 0.3333, 0.5, 0.4967], ["C", 0.5, 0.8333, 0.4967], ["C", 0.5, 0.3333, 0.4967], ["C", 0.6667, 0.6667, 0.4967], ["C", 0.8333, 0.0, 0.4967], ["C", 0.6667, 0.1667, 0.4967], ["C", 0.8333, 0.5, 0.4967], ["C", 0.0, 0.8333, 0.4967], ["C", 0.0, 0.3333, 0.4967], ["Si", 0.1667, 0.6667, 0.4536], ["Si", 0.3333, 0.0, 0.4536], ["Si", 0.1667, 0.1667, 0.4536], ["Si", 0.3333, 0.5, 0.4536], ["Si", 0.5, 0.8333, 0.4536], ["Si", 0.5, 0.3333, 0.4536], ["Si", 0.6667, 0.6667, 0.4536], ["Si", 0.8333, 0.0, 0.4536], ["Si", 0.6667, 0.1667, 0.4536], ["Si", 0.8333, 0.5, 0.4536], ["Si", 0.0, 0.8333, 0.4536], ["Si", 0.0, 0.3333, 0.4536], ["C", 1.0, 0.5, 0.4393], ["C", 0.1667, 0.8333, 0.4393], ["C", 0.0, 0.0, 0.4393], ["C", 0.1667, 0.3333, 0.4393], ["C", 0.3333, 0.6667, 0.4393], ["C", 0.3333, 0.1667, 0.4393], ["C", 0.5, 0.5, 0.4393], ["C", 0.6667, 0.8333, 0.4393], ["C", 0.5, 1.0, 0.4393], ["C", 0.6667, 0.3333, 0.4393], ["C", 0.8333, 0.6667, 0.4393], ["C", 0.8333, 0.1667, 0.4393], ["Si", 1.0, 0.5, 0.3961], ["Si", 0.1667, 0.8333, 0.3961], ["Si", 0.0, 0.0, 0.3961], ["Si", 0.1667, 0.3333, 0.3961], ["Si", 0.3333, 0.6667, 0.3961], ["Si", 0.3333, 0.1667, 0.3961], ["Si", 0.5, 0.5, 0.3961], ["Si", 0.6667, 0.8333, 0.3961], ["Si", 0.5, 1.0, 0.3961], ["Si", 0.6667, 0.3333, 0.3961], ["Si", 0.8333, 0.6667, 0.3961], ["Si", 0.8333, 0.1667, 0.3961], ["C", 0.1667, 0.6667, 0.3817], ["C", 0.3333, 0.0, 0.3817], ["C", 0.1667, 0.1667, 0.3817], ["C", 0.3333, 0.5, 0.3817], ["C", 0.5, 0.8333, 0.3817], ["C", 0.5, 0.3333, 0.3817], ["C", 0.6667, 0.6667, 0.3817], ["C", 0.8333, 0.0, 0.3817], ["C", 0.6667, 0.1667, 0.3817], ["C", 0.8333, 0.5, 0.3817], ["C", 0.0, 0.8333, 0.3817], ["C", 0.0, 0.3333, 0.3817], ["H", 0.1667, 0.6667, 0.3572], ["H", 0.3333, 0.0, 0.3572], ["H", 0.1667, 0.1667, 0.3572], ["H", 0.3333, 0.5, 0.3572], ["H", 0.5, 0.8333, 0.3572], ["H", 0.5, 0.3333, 0.3572], ["H", 0.6667, 0.6667, 0.3572], ["H", 0.8333, 0.0, 0.3572], ["H", 0.6667, 0.1667, 0.3572], ["H", 0.8333, 0.5, 0.3572], ["H", 0.0, 0.8333, 0.3572], ["H", 0.0, 0.3333, 0.3572], ["Si", 0.9977, 0.5016, 0.9995], ["Si", 0.1675, 0.8366, 0.9999], ["Si", 0.9941, 0.9988, 0.9992], ["Si", 0.165, 0.3315, 0.999], ["Si", 0.3314, 0.6681, 0.0018], ["Si", 0.328, 0.1648, 0.0018], ["Si", 0.4978, 0.5025, 0.0001], ["Si", 0.6618, 0.8307, 0.0006], ["Si", 0.4974, 0.006, 0.9981], ["Si", 0.6656, 0.3352, 0.9992], ["Si", 0.8307, 0.6639, 0.9974], ["Si", 0.8293, 0.1626, 0.9992], ["C", 0.1635, 0.6675, 0.0146], ["C", 0.3321, 0.0008, 0.015], ["C", 0.1614, 0.1649, 0.0144], ["C", 0.3307, 0.4994, 0.0145], ["C", 0.4978, 0.8376, 0.0138], ["C", 0.4983, 0.3342, 0.0136], ["C", 0.6657, 0.6657, 0.0139], ["C", 0.8296, 0.9983, 0.0147], ["C", 0.6655, 0.1686, 0.0133], ["C", 0.8311, 0.4994, 0.0138], ["C", 0.9973, 0.8326, 0.0126], ["C", 0.9977, 0.3327, 0.0126], ["Si", 0.1658, 0.6668, 0.0576], ["Si", 0.3333, 0.9998, 0.0578], ["Si", 0.1653, 0.1662, 0.0576], ["Si", 0.3328, 0.4996, 0.0576], ["Si", 0.4999, 0.8348, 0.0573], ["Si", 0.5002, 0.3338, 0.0574], ["Si", 0.6669, 0.6665, 0.0572], ["Si", 0.8329, 0.9998, 0.0575], ["Si", 0.6665, 0.167, 0.057], ["Si", 0.8328, 0.4999, 0.0572], ["Si", 0.9992, 0.833, 0.0567], ["Si", 0.9995, 0.3332, 0.0568], ["C", 0.1667, 0.5, 0.0718], ["C", 0.3333, 0.8333, 0.0718], ["C", 0.1667, 1.0, 0.0718], ["C", 0.3333, 0.3333, 0.0718], ["C", 0.5, 0.6667, 0.0718], ["C", 0.5, 0.1667, 0.0718], ["C", 0.6667, 0.5, 0.0718], ["C", 0.8333, 0.8333, 0.0718], ["C", 0.6667, 1.0, 0.0718], ["C", 0.8333, 0.3333, 0.0718], ["C", 0.0, 0.6667, 0.0718], ["C", 0.0, 0.1667, 0.0718], ["Si", 0.1667, 0.5, 0.1151], ["Si", 0.3333, 0.8333, 0.1151], ["Si", 0.1667, 1.0, 0.1151], ["Si", 0.3333, 0.3333, 0.1151], ["Si", 0.5, 0.6667, 0.1151], ["Si", 0.5, 0.1667, 0.1151], ["Si", 0.6667, 0.5, 0.1151], ["Si", 0.8333, 0.8333, 0.1151], ["Si", 0.6667, 1.0, 0.1151], ["Si", 0.8333, 0.3333, 0.1151], ["Si", 0.0, 0.6667, 0.1151], ["Si", 0.0, 0.1667, 0.1151], ["C", 0.1667, 0.6667, 0.1295], ["C", 0.3333, 0.0, 0.1295], ["C", 0.1667, 0.1667, 0.1295], ["C", 0.3333, 0.5, 0.1295], ["C", 0.5, 0.8333, 0.1295], ["C", 0.5, 0.3333, 0.1295], ["C", 0.6667, 0.6667, 0.1295], ["C", 0.8333, 0.0, 0.1295], ["C", 0.6667, 0.1667, 0.1295], ["C", 0.8333, 0.5, 0.1295], ["C", 0.0, 0.8333, 0.1295], ["C", 0.0, 0.3333, 0.1295], ["Si", 0.1667, 0.6667, 0.1726], ["Si", 0.3333, 0.0, 0.1726], ["Si", 0.1667, 0.1667, 0.1726], ["Si", 0.3333, 0.5, 0.1726], ["Si", 0.5, 0.8333, 0.1726], ["Si", 0.5, 0.3333, 0.1726], ["Si", 0.6667, 0.6667, 0.1726], ["Si", 0.8333, 0.0, 0.1726], ["Si", 0.6667, 0.1667, 0.1726], ["Si", 0.8333, 0.5, 0.1726], ["Si", 0.0, 0.8333, 0.1726], ["Si", 0.0, 0.3333, 0.1726], ["C", 1.0, 0.5, 0.1869], ["C", 0.1667, 0.8333, 0.1869], ["C", 0.0, 0.0, 0.1869], ["C", 0.1667, 0.3333, 0.1869], ["C", 0.3333, 0.6667, 0.1869], ["C", 0.3333, 0.1667, 0.1869], ["C", 0.5, 0.5, 0.1869], ["C", 0.6667, 0.8333, 0.1869], ["C", 0.5, 1.0, 0.1869], ["C", 0.6667, 0.3333, 0.1869], ["C", 0.8333, 0.6667, 0.1869], ["C", 0.8333, 0.1667, 0.1869], ["Si", 1.0, 0.5, 0.2301], ["Si", 0.1667, 0.8333, 0.2301], ["Si", 0.0, 0.0, 0.2301], ["Si", 0.1667, 0.3333, 0.2301], ["Si", 0.3333, 0.6667, 0.2301], ["Si", 0.3333, 0.1667, 0.2301], ["Si", 0.5, 0.5, 0.2301], ["Si", 0.6667, 0.8333, 0.2301], ["Si", 0.5, 1.0, 0.2301], ["Si", 0.6667, 0.3333, 0.2301], ["Si", 0.8333, 0.6667, 0.2301], ["Si", 0.8333, 0.1667, 0.2301], ["C", 0.1667, 0.6667, 0.2446], ["C", 0.3333, 0.0, 0.2446], ["C", 0.1667, 0.1667, 0.2446], ["C", 0.3333, 0.5, 0.2446], ["C", 0.5, 0.8333, 0.2446], ["C", 0.5, 0.3333, 0.2446], ["C", 0.6667, 0.6667, 0.2446], ["C", 0.8333, 0.0, 0.2446], ["C", 0.6667, 0.1667, 0.2446], ["C", 0.8333, 0.5, 0.2446], ["C", 0.0, 0.8333, 0.2446], ["C", 0.0, 0.3333, 0.2446], ["H", 0.1667, 0.6667, 0.269], ["H", 0.3333, 0.0, 0.269], ["H", 0.1667, 0.1667, 0.269], ["H", 0.3333, 0.5, 0.269], ["H", 0.5, 0.8333, 0.269], ["H", 0.5, 0.3333, 0.269], ["H", 0.6667, 0.6667, 0.269], ["H", 0.8333, 0.0, 0.269], ["H", 0.6667, 0.1667, 0.269], ["H", 0.8333, 0.5, 0.269], ["H", 0.0, 0.8333, 0.269], ["H", 0.0, 0.3333, 0.269], ["Hf", 0.5145, 0.2615, 0.7501], ["O", 0.8321, 0.6591, 0.6622], ["O", 0.1577, 0.6016, 0.844], ["O", 0.1735, 0.8403, 0.6647], ["O", 0.111, 0.324, 0.8615], ["Hf", 0.6885, 0.1556, 0.8139], ["Hf", 0.5063, 0.3101, 0.8727], ["O", 0.0009, 0.5178, 0.9616], ["O", 0.018, 0.6443, 0.9064], ["O", 0.0205, 0.0265, 0.8399], ["O", 0.6651, 0.3411, 0.9602], ["O", 0.5444, 0.6288, 0.7833], ["Zn", 0.5002, 0.3547, 0.9413], ["O", 0.4323, 0.4753, 0.8804], ["O", 0.1467, 0.9225, 0.7996], ["O", 0.4975, 0.112, 0.7842], ["Zn", 0.3197, 0.9986, 0.6856], ["O", 0.0727, 0.3578, 0.7175], ["O", 0.9722, 0.1051, 0.9046], ["O", 0.8653, 0.6365, 0.7938], ["O", 0.9816, 0.1784, 0.7729], ["O", 0.3296, 0.6614, 0.6634], ["O", 0.6842, 0.328, 0.665], ["Zn", 0.2068, 0.6129, 0.8014], ["O", 0.4917, 0.5043, 0.9622], ["Hf", 0.001, 0.1603, 0.6937], ["O", 0.817, 0.3301, 0.7879], ["O", 0.8472, 0.1727, 0.8407], ["O", 0.1737, 0.3289, 0.9614], ["O", 0.1921, 0.2103, 0.7169], ["O", 0.829, 0.1615, 0.7243], ["Hf", 0.1784, 0.6755, 0.9359], ["Hf", 0.4424, 0.4293, 0.8065], ["Hf", 0.6545, 0.1386, 0.6971], ["O", 0.7269, 0.3264, 0.7249], ["Hf", 0.4876, 0.9325, 0.881], ["O", 0.3545, 0.2898, 0.7663], ["Zn", 0.417, 0.8965, 0.7518], ["O", 0.7188, 0.7881, 0.8348], ["O", 0.4534, 0.0919, 0.719], ["Hf", 0.5411, 0.7885, 0.8152], ["O", 0.5087, 0.0096, 0.6636], ["Hf", 0.0328, 0.2026, 0.8237], ["O", 0.6715, 0.9747, 0.7873], ["O", 0.3208, 0.1602, 0.9644], ["Hf", 0.3338, 0.0351, 0.9296], ["O", 0.8275, 0.6453, 0.9605], ["O", 0.8407, 0.852, 0.7748], ["Hf", 0.7705, 0.9655, 0.7483], ["Hf", 0.183, 0.321, 0.7564], ["Hf", 0.2747, 0.525, 0.867], ["O", 0.4947, 0.0318, 0.9608], ["Hf", 0.922, 0.3616, 0.7491], ["O", 0.1289, 0.4803, 0.7682], ["Hf", 0.9845, 0.9358, 0.883], ["O", 0.6452, 0.7514, 0.7304], ["O", 0.3861, 0.5764, 0.8255], ["O", 0.9137, 0.9751, 0.7166], ["O", 0.3469, 0.5252, 0.7124], ["O", 0.1419, 0.9714, 0.9096], ["Hf", 0.825, 0.5084, 0.6941], ["O", 0.3598, 0.2381, 0.9106], ["Hf", 0.3361, 0.015, 0.8185], ["Zn", 0.108, 0.7257, 0.8657], ["Hf", 0.796, 0.9681, 0.9347], ["O", 0.7863, 0.8124, 0.902], ["Hf", 0.5, 0.7417, 0.7001], ["O", 0.3244, 0.6619, 0.9646], ["O", 0.3421, 0.1812, 0.6638], ["O", 0.5052, 0.1279, 0.897], ["O", 0.0017, 0.5111, 0.665], ["O", 0.6533, 0.2815, 0.8429], ["Zn", 0.331, 0.503, 0.9418], ["O", 0.2298, 0.5458, 0.9105], ["O", 0.8158, 0.1419, 0.9617], ["O", 0.1883, 0.8456, 0.9622], ["O", 0.6177, 0.4301, 0.7797], ["O", 0.5899, 0.9461, 0.721], ["O", 0.3671, 0.8035, 0.7911], ["O", 0.4983, 0.5111, 0.6614], ["Zn", 0.9215, 0.2509, 0.8859], ["O", 0.996, 0.01, 0.6622], ["Zn", 0.1429, 0.1651, 0.9355], ["O", 0.5341, 0.4015, 0.7168], ["Hf", 0.6342, 0.6525, 0.8726], ["O", 0.9827, 0.0048, 0.9617], ["O", 0.2896, 0.9097, 0.8574], ["Hf", 0.172, 0.5643, 0.6993], ["O", 0.4959, 0.7464, 0.8698], ["O", 0.6575, 0.8215, 0.6652], ["O", 0.3305, 0.8482, 0.9126], ["O", 0.3757, 0.2167, 0.834], ["O", 0.169, 0.3281, 0.6633], ["Hf", 0.7188, 0.6405, 0.7606], ["Hf", 0.3684, 0.3598, 0.6914], ["O", 0.5343, 0.9722, 0.8358], ["Zn", 0.8424, 0.8127, 0.6895], ["O", 0.6688, 0.0058, 0.9067], ["Hf", 0.9399, 0.83, 0.8128], ["O", 0.6707, 0.4891, 0.8994], ["O", 0.8291, 0.1629, 0.6651], ["O", 0.9479, 0.7608, 0.8562], ["O", 0.3191, 0.7536, 0.7178], ["O", 0.6044, 0.4953, 0.84], ["O", 0.2194, 0.3372, 0.8033], ["Hf", 0.8337, 0.5083, 0.9278], ["O", 0.8299, 0.3309, 0.9098], ["Zn", 0.6763, 0.1708, 0.9343], ["Zn", 0.753, 0.4582, 0.8165], ["O", 0.6584, 0.8258, 0.9635], ["O", 0.9922, 0.5444, 0.7222], ["O", 0.8157, 0.6514, 0.7205]]}, "structure_after_r2scan": {"lattice_angstrom": [[9.228, 5.328, 0.0], [-9.228, 5.328, 0.0], [0.0, 0.0, 43.762]], "sites_fractional": [["Si", 0.0022, 0.5033, 0.6269], ["Si", 0.1678, 0.8357, 0.6278], ["Si", 0.0012, 0.0027, 0.6259], ["Si", 0.1687, 0.3336, 0.6261], ["Si", 0.3321, 0.6665, 0.6259], ["Si", 0.336, 0.1711, 0.6265], ["Si", 0.5031, 0.5049, 0.6251], ["Si", 0.6665, 0.8328, 0.6271], ["Si", 0.502, 0.0015, 0.6261], ["Si", 0.6695, 0.3333, 0.6269], ["Si", 0.8349, 0.6675, 0.6246], ["Si", 0.8336, 0.1666, 0.6272], ["C", 0.1669, 0.6685, 0.6123], ["C", 0.3351, 0.0027, 0.6127], ["C", 0.1686, 0.1681, 0.6117], ["C", 0.3335, 0.5009, 0.6116], ["C", 0.5002, 0.8335, 0.6125], ["C", 0.5039, 0.3363, 0.6124], ["C", 0.6691, 0.6696, 0.6114], ["C", 0.8325, 0.0005, 0.6124], ["C", 0.6687, 0.1676, 0.6122], ["C", 0.8347, 0.4996, 0.612], ["C", 0.0019, 0.8357, 0.6122], ["C", 0.0009, 0.3345, 0.6132], ["Si", 0.1665, 0.667, 0.569], ["Si", 0.3333, 0.0003, 0.5692], ["Si", 0.1671, 0.1668, 0.5687], ["Si", 0.3329, 0.4999, 0.5686], ["Si", 0.5001, 0.8332, 0.569], ["Si", 0.5009, 0.3336, 0.5689], ["Si", 0.6671, 0.6675, 0.5685], ["Si", 0.8326, 0.9998, 0.569], ["Si", 0.6671, 0.1669, 0.5689], ["Si", 0.8334, 0.4995, 0.5687], ["Si", 0.0007, 0.834, 0.5689], ["Si", 0.0, 0.3335, 0.5692], ["C", 0.1667, 0.5, 0.5544], ["C", 0.3333, 0.8333, 0.5544], ["C", 0.1667, 1.0, 0.5544], ["C", 0.3333, 0.3333, 0.5544], ["C", 0.5, 0.6667, 0.5544], ["C", 0.5, 0.1667, 0.5544], ["C", 0.6667, 0.5, 0.5544], ["C", 0.8333, 0.8333, 0.5544], ["C", 0.6667, 1.0, 0.5544], ["C", 0.8333, 0.3333, 0.5544], ["C", 0.0, 0.6667, 0.5544], ["C", 0.0, 0.1667, 0.5544], ["Si", 0.1667, 0.5, 0.5111], ["Si", 0.3333, 0.8333, 0.5111], ["Si", 0.1667, 1.0, 0.5111], ["Si", 0.3333, 0.3333, 0.5111], ["Si", 0.5, 0.6667, 0.5111], ["Si", 0.5, 0.1667, 0.5111], ["Si", 0.6667, 0.5, 0.5111], ["Si", 0.8333, 0.8333, 0.5111], ["Si", 0.6667, 1.0, 0.5111], ["Si", 0.8333, 0.3333, 0.5111], ["Si", 0.0, 0.6667, 0.5111], ["Si", 0.0, 0.1667, 0.5111], ["C", 0.1667, 0.6667, 0.4967], ["C", 0.3333, 0.0, 0.4967], ["C", 0.1667, 0.1667, 0.4967], ["C", 0.3333, 0.5, 0.4967], ["C", 0.5, 0.8333, 0.4967], ["C", 0.5, 0.3333, 0.4967], ["C", 0.6667, 0.6667, 0.4967], ["C", 0.8333, 0.0, 0.4967], ["C", 0.6667, 0.1667, 0.4967], ["C", 0.8333, 0.5, 0.4967], ["C", 0.0, 0.8333, 0.4967], ["C", 0.0, 0.3333, 0.4967], ["Si", 0.1667, 0.6667, 0.4536], ["Si", 0.3333, 0.0, 0.4536], ["Si", 0.1667, 0.1667, 0.4536], ["Si", 0.3333, 0.5, 0.4536], ["Si", 0.5, 0.8333, 0.4536], ["Si", 0.5, 0.3333, 0.4536], ["Si", 0.6667, 0.6667, 0.4536], ["Si", 0.8333, 0.0, 0.4536], ["Si", 0.6667, 0.1667, 0.4536], ["Si", 0.8333, 0.5, 0.4536], ["Si", 0.0, 0.8333, 0.4536], ["Si", 0.0, 0.3333, 0.4536], ["C", 1.0, 0.5, 0.4393], ["C", 0.1667, 0.8333, 0.4393], ["C", 0.0, 0.0, 0.4393], ["C", 0.1667, 0.3333, 0.4393], ["C", 0.3333, 0.6667, 0.4393], ["C", 0.3333, 0.1667, 0.4393], ["C", 0.5, 0.5, 0.4393], ["C", 0.6667, 0.8333, 0.4393], ["C", 0.5, 1.0, 0.4393], ["C", 0.6667, 0.3333, 0.4393], ["C", 0.8333, 0.6667, 0.4393], ["C", 0.8333, 0.1667, 0.4393], ["Si", 1.0, 0.5, 0.3961], ["Si", 0.1667, 0.8333, 0.3961], ["Si", 0.0, 0.0, 0.3961], ["Si", 0.1667, 0.3333, 0.3961], ["Si", 0.3333, 0.6667, 0.3961], ["Si", 0.3333, 0.1667, 0.3961], ["Si", 0.5, 0.5, 0.3961], ["Si", 0.6667, 0.8333, 0.3961], ["Si", 0.5, 1.0, 0.3961], ["Si", 0.6667, 0.3333, 0.3961], ["Si", 0.8333, 0.6667, 0.3961], ["Si", 0.8333, 0.1667, 0.3961], ["C", 0.1667, 0.6667, 0.3817], ["C", 0.3333, 0.0, 0.3817], ["C", 0.1667, 0.1667, 0.3817], ["C", 0.3333, 0.5, 0.3817], ["C", 0.5, 0.8333, 0.3817], ["C", 0.5, 0.3333, 0.3817], ["C", 0.6667, 0.6667, 0.3817], ["C", 0.8333, 0.0, 0.3817], ["C", 0.6667, 0.1667, 0.3817], ["C", 0.8333, 0.5, 0.3817], ["C", 0.0, 0.8333, 0.3817], ["C", 0.0, 0.3333, 0.3817], ["H", 0.1667, 0.6667, 0.3572], ["H", 0.3333, 0.0, 0.3572], ["H", 0.1667, 0.1667, 0.3572], ["H", 0.3333, 0.5, 0.3572], ["H", 0.5, 0.8333, 0.3572], ["H", 0.5, 0.3333, 0.3572], ["H", 0.6667, 0.6667, 0.3572], ["H", 0.8333, 0.0, 0.3572], ["H", 0.6667, 0.1667, 0.3572], ["H", 0.8333, 0.5, 0.3572], ["H", 0.0, 0.8333, 0.3572], ["H", 0.0, 0.3333, 0.3572], ["Si", 0.9983, 0.4999, 0.9996], ["Si", 0.1683, 0.8341, 0.9998], ["Si", 0.9959, 0.9975, 0.9994], ["Si", 0.1656, 0.3297, 0.9993], ["Si", 0.332, 0.6666, 0.0019], ["Si", 0.3285, 0.1619, 0.0018], ["Si", 0.4983, 0.4999, 0.0004], ["Si", 0.6631, 0.8288, 0.0006], ["Si", 0.4976, 0.0026, 0.9984], ["Si", 0.6664, 0.3326, 0.9995], ["Si", 0.8313, 0.6617, 0.9977], ["Si", 0.8297, 0.1599, 0.999], ["C", 0.1642, 0.6659, 0.0146], ["C", 0.3323, 0.9983, 0.015], ["C", 0.1628, 0.1636, 0.0146], ["C", 0.3314, 0.4982, 0.0146], ["C", 0.4988, 0.8352, 0.0139], ["C", 0.4987, 0.3317, 0.0137], ["C", 0.6663, 0.6638, 0.014], ["C", 0.8307, 0.9965, 0.0147], ["C", 0.6661, 0.1661, 0.0134], ["C", 0.8318, 0.4976, 0.0141], ["C", 0.9984, 0.831, 0.0126], ["C", 0.9979, 0.3309, 0.0125], ["Si", 0.1658, 0.6666, 0.0576], ["Si", 0.3332, 0.9992, 0.0577], ["Si", 0.1654, 0.1659, 0.0575], ["Si", 0.3329, 0.4994, 0.0576], ["Si", 0.5, 0.8344, 0.0573], ["Si", 0.5002, 0.3333, 0.0573], ["Si", 0.667, 0.6661, 0.0572], ["Si", 0.833, 0.9994, 0.0575], ["Si", 0.6666, 0.1665, 0.057], ["Si", 0.833, 0.4995, 0.0572], ["Si", 0.9994, 0.8327, 0.0567], ["Si", 0.9994, 0.3327, 0.0567], ["C", 0.1667, 0.5, 0.0718], ["C", 0.3333, 0.8333, 0.0718], ["C", 0.1667, 1.0, 0.0718], ["C", 0.3333, 0.3333, 0.0718], ["C", 0.5, 0.6667, 0.0718], ["C", 0.5, 0.1667, 0.0718], ["C", 0.6667, 0.5, 0.0718], ["C", 0.8333, 0.8333, 0.0718], ["C", 0.6667, 1.0, 0.0718], ["C", 0.8333, 0.3333, 0.0718], ["C", 0.0, 0.6667, 0.0718], ["C", 0.0, 0.1667, 0.0718], ["Si", 0.1667, 0.5, 0.1151], ["Si", 0.3333, 0.8333, 0.1151], ["Si", 0.1667, 1.0, 0.1151], ["Si", 0.3333, 0.3333, 0.1151], ["Si", 0.5, 0.6667, 0.1151], ["Si", 0.5, 0.1667, 0.1151], ["Si", 0.6667, 0.5, 0.1151], ["Si", 0.8333, 0.8333, 0.1151], ["Si", 0.6667, 1.0, 0.1151], ["Si", 0.8333, 0.3333, 0.1151], ["Si", 0.0, 0.6667, 0.1151], ["Si", 0.0, 0.1667, 0.1151], ["C", 0.1667, 0.6667, 0.1295], ["C", 0.3333, 0.0, 0.1295], ["C", 0.1667, 0.1667, 0.1295], ["C", 0.3333, 0.5, 0.1295], ["C", 0.5, 0.8333, 0.1295], ["C", 0.5, 0.3333, 0.1295], ["C", 0.6667, 0.6667, 0.1295], ["C", 0.8333, 0.0, 0.1295], ["C", 0.6667, 0.1667, 0.1295], ["C", 0.8333, 0.5, 0.1295], ["C", 0.0, 0.8333, 0.1295], ["C", 0.0, 0.3333, 0.1295], ["Si", 0.1667, 0.6667, 0.1726], ["Si", 0.3333, 0.0, 0.1726], ["Si", 0.1667, 0.1667, 0.1726], ["Si", 0.3333, 0.5, 0.1726], ["Si", 0.5, 0.8333, 0.1726], ["Si", 0.5, 0.3333, 0.1726], ["Si", 0.6667, 0.6667, 0.1726], ["Si", 0.8333, 0.0, 0.1726], ["Si", 0.6667, 0.1667, 0.1726], ["Si", 0.8333, 0.5, 0.1726], ["Si", 0.0, 0.8333, 0.1726], ["Si", 0.0, 0.3333, 0.1726], ["C", 1.0, 0.5, 0.1869], ["C", 0.1667, 0.8333, 0.1869], ["C", 0.0, 0.0, 0.1869], ["C", 0.1667, 0.3333, 0.1869], ["C", 0.3333, 0.6667, 0.1869], ["C", 0.3333, 0.1667, 0.1869], ["C", 0.5, 0.5, 0.1869], ["C", 0.6667, 0.8333, 0.1869], ["C", 0.5, 1.0, 0.1869], ["C", 0.6667, 0.3333, 0.1869], ["C", 0.8333, 0.6667, 0.1869], ["C", 0.8333, 0.1667, 0.1869], ["Si", 1.0, 0.5, 0.2301], ["Si", 0.1667, 0.8333, 0.2301], ["Si", 0.0, 0.0, 0.2301], ["Si", 0.1667, 0.3333, 0.2301], ["Si", 0.3333, 0.6667, 0.2301], ["Si", 0.3333, 0.1667, 0.2301], ["Si", 0.5, 0.5, 0.2301], ["Si", 0.6667, 0.8333, 0.2301], ["Si", 0.5, 1.0, 0.2301], ["Si", 0.6667, 0.3333, 0.2301], ["Si", 0.8333, 0.6667, 0.2301], ["Si", 0.8333, 0.1667, 0.2301], ["C", 0.1667, 0.6667, 0.2446], ["C", 0.3333, 0.0, 0.2446], ["C", 0.1667, 0.1667, 0.2446], ["C", 0.3333, 0.5, 0.2446], ["C", 0.5, 0.8333, 0.2446], ["C", 0.5, 0.3333, 0.2446], ["C", 0.6667, 0.6667, 0.2446], ["C", 0.8333, 0.0, 0.2446], ["C", 0.6667, 0.1667, 0.2446], ["C", 0.8333, 0.5, 0.2446], ["C", 0.0, 0.8333, 0.2446], ["C", 0.0, 0.3333, 0.2446], ["H", 0.1667, 0.6667, 0.269], ["H", 0.3333, 0.0, 0.269], ["H", 0.1667, 0.1667, 0.269], ["H", 0.3333, 0.5, 0.269], ["H", 0.5, 0.8333, 0.269], ["H", 0.5, 0.3333, 0.269], ["H", 0.6667, 0.6667, 0.269], ["H", 0.8333, 0.0, 0.269], ["H", 0.6667, 0.1667, 0.269], ["H", 0.8333, 0.5, 0.269], ["H", 0.0, 0.8333, 0.269], ["H", 0.0, 0.3333, 0.269], ["Hf", 0.492, 0.2496, 0.7513], ["O", 0.8346, 0.6607, 0.662], ["O", 0.1942, 0.616, 0.8446], ["O", 0.1716, 0.8386, 0.6649], ["O", 0.1212, 0.329, 0.8641], ["Hf", 0.6859, 0.1366, 0.8157], ["Hf", 0.5003, 0.2947, 0.8751], ["O", 0.0017, 0.5165, 0.9617], ["O", 0.0175, 0.6379, 0.9054], ["O", 0.0131, 0.0324, 0.8372], ["O", 0.6674, 0.337, 0.9608], ["O", 0.522, 0.5957, 0.7803], ["Zn", 0.5029, 0.3502, 0.9413], ["O", 0.4304, 0.4513, 0.8791], ["O", 0.1476, 0.9312, 0.7984], ["O", 0.4711, 0.0821, 0.7814], ["Zn", 0.3224, 0.9953, 0.685], ["O", 0.072, 0.3623, 0.7183], ["O", 0.9814, 0.1018, 0.9047], ["O", 0.8614, 0.6393, 0.7885], ["O", 0.0062, 0.2127, 0.7745], ["O", 0.3272, 0.6617, 0.6636], ["O", 0.6843, 0.3301, 0.6653], ["Zn", 0.2295, 0.614, 0.8019], ["O", 0.4916, 0.4983, 0.9625], ["Hf", 0.0061, 0.1654, 0.6951], ["O", 0.8099, 0.3281, 0.7905], ["O", 0.8642, 0.2022, 0.8396], ["O", 0.1757, 0.3273, 0.9618], ["O", 0.1987, 0.222, 0.7189], ["O", 0.8306, 0.1632, 0.725], ["Hf", 0.1783, 0.67, 0.9349], ["Hf", 0.4486, 0.4261, 0.8108], ["Hf", 0.6584, 0.1469, 0.6967], ["O", 0.7278, 0.3314, 0.7253], ["Hf", 0.5023, 0.9246, 0.8808], ["O", 0.3359, 0.2687, 0.773], ["Zn", 0.4158, 0.8942, 0.754], ["O", 0.743, 0.7795, 0.8372], ["O", 0.4578, 0.1063, 0.7165], ["Hf", 0.5888, 0.7901, 0.807], ["O", 0.5101, 0.009, 0.6638], ["Hf", 0.0499, 0.2253, 0.8248], ["O", 0.6839, 0.9989, 0.7831], ["O", 0.3205, 0.153, 0.9644], ["Hf", 0.33, 0.0238, 0.9296], ["O", 0.8286, 0.6424, 0.9608], ["O", 0.7876, 0.83, 0.7781], ["Hf", 0.7603, 0.9568, 0.7447], ["Hf", 0.2024, 0.3513, 0.7573], ["Hf", 0.294, 0.531, 0.8695], ["O", 0.4928, 0.023, 0.961], ["Hf", 0.9211, 0.3621, 0.751], ["O", 0.1309, 0.5002, 0.7665], ["Hf", 0.9852, 0.9335, 0.8803], ["O", 0.6343, 0.7452, 0.7291], ["O", 0.4637, 0.6078, 0.8345], ["O", 0.9207, 0.9763, 0.7182], ["O", 0.3432, 0.5293, 0.7129], ["O", 0.1422, 0.9591, 0.906], ["Hf", 0.8303, 0.5113, 0.6937], ["O", 0.3529, 0.226, 0.9115], ["Hf", 0.336, 0.0479, 0.8187], ["Zn", 0.1387, 0.7417, 0.8659], ["Hf", 0.8018, 0.9612, 0.9347], ["O", 0.7941, 0.8062, 0.9012], ["Hf", 0.4949, 0.7458, 0.6985], ["O", 0.3245, 0.662, 0.9646], ["O", 0.3427, 0.1847, 0.6643], ["O", 0.5079, 0.1198, 0.9], ["O", 0.0025, 0.5117, 0.6652], ["O", 0.5671, 0.193, 0.8403], ["Zn", 0.3348, 0.5044, 0.9432], ["O", 0.2243, 0.5313, 0.9115], ["O", 0.8163, 0.1356, 0.9617], ["O", 0.1889, 0.8396, 0.9619], ["O", 0.6089, 0.4125, 0.7806], ["O", 0.5896, 0.9492, 0.719], ["O", 0.4055, 0.7777, 0.7882], ["O", 0.5011, 0.5125, 0.6622], ["Zn", 0.9403, 0.2578, 0.8894], ["O", 0.9964, 0.0115, 0.6631], ["Zn", 0.1499, 0.1671, 0.9353], ["O", 0.522, 0.4126, 0.7227], ["Hf", 0.6283, 0.6443, 0.8728], ["O", 0.9874, 0.0037, 0.9617], ["O", 0.323, 0.9231, 0.8522], ["Hf", 0.1699, 0.5698, 0.7006], ["O", 0.4949, 0.7273, 0.8854], ["O", 0.6598, 0.823, 0.6651], ["O", 0.3238, 0.839, 0.9095], ["O", 0.3479, 0.2284, 0.8373], ["O", 0.1707, 0.3275, 0.6641], ["Hf", 0.6987, 0.6182, 0.7574], ["Hf", 0.3686, 0.3621, 0.6915], ["O", 0.5889, 0.9379, 0.8385], ["Zn", 0.8473, 0.8184, 0.6881], ["O", 0.6816, 0.0094, 0.9066], ["Hf", 0.9409, 0.8283, 0.8111], ["O", 0.6608, 0.4723, 0.9019], ["O", 0.8325, 0.1654, 0.6656], ["O", 0.9831, 0.7739, 0.8523], ["O", 0.3187, 0.7626, 0.7181], ["O", 0.625, 0.4739, 0.8413], ["O", 0.2394, 0.3956, 0.806], ["Hf", 0.8364, 0.5052, 0.9284], ["O", 0.833, 0.3278, 0.9104], ["Zn", 0.676, 0.1645, 0.9347], ["Zn", 0.7618, 0.4609, 0.8125], ["O", 0.6624, 0.8234, 0.9635], ["O", 0.9904, 0.5471, 0.7229], ["O", 0.8132, 0.6538, 0.7191]]}, "definitions": "The barrier for holes is the channel's valence edge less the insulator's, and that for electrons is the insulator's conduction edge less the channel's. By our own rule, the glass's valence edge passes over one filled level for every 20 anions, which in oxides usually puts it 0.2 to 0.7 eV under the highest, and with nitrogen can put it further. Its conduction edge passes over up to as many empty levels that are spread over fewer than ten atoms.", "run_times": ["r²SCAN and HSE06 on the channel's crystal (8 atoms): 8 s on 16 vCPUs (Intel Xeon).", "melt, quench and vibrations of the glass with PET-MAD, 6 runs (108 atoms): 2,441 to 2,652 s each on 4 vCPUs (AMD EPYC).", "r²SCAN relaxation of the glass in the DFT code, 6 runs (108 atoms): 126 to 662 s each on 16 vCPUs (AMD EPYC, Intel Xeon).", "levels of the glass in the DFT code, once with HSE06 and twice with dielectric-dependent PBE0, 6 runs (108 atoms): 443 to 1,115 s each on 16 vCPUs (AMD EPYC, Intel Xeon).", "melt and quench of the insulator on the channel with PET-MAD, 10 runs (280 atoms): 715 to 3,038 s each on 16 vCPUs (AMD EPYC, Intel Xeon).", "r²SCAN relaxation of the stack in the DFT code, 10 runs (376 atoms): 343 to 700 s each on 16 vCPUs (AMD EPYC, Intel Xeon)."]}